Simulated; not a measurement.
{"material": "Mo₀.₇₅W₀.₂₅Se₂ on BiITe", "family": "stacked monolayers of unlike semiconductors", "design": {"first": "BiITe", "second": "Mo0.75W0.25Se2"}, "what": "The band offsets of one monolayer on another. The barrier for an electron is the second sheet's conduction edge less the first's, and for a hole the first's valence edge less the second's. Where a sheet's two faces are of different elements, the one named last faces the other sheet. A polar sheet's free structure may be given either way up. No sheet's stability was tested. Structures are Cartesian, in Å.", "method": "The programs are VASP 6.6.1 (our patched build r9) and our DFT code, both without spin polarisation. Each free sheet is relaxed in r²SCAN+rVV10 in VASP, within its structure type, after a rough relaxation in PBEsol. Its band edges against the vacuum are from HSE06 in VASP, plus a shift by spin–orbit coupling. Its r²SCAN edges, which are given for comparison, are also VASP's, without the coupling. For BiITe, the spin–orbit shift is the difference between HSE06's bands with and without the coupling, in our DFT code. That sheet's bands are then interpolated onto a finer k-mesh, with the help of r²SCAN's bands with the coupling, also from our DFT code. The rise in the vacuum level across BiITe is from HSE06 in VASP, plus what the coupling adds to it in our DFT code's HSE06. For Mo₀.₇₅W₀.₂₅Se₂, the spin–orbit shift is from r²SCAN in VASP. A slightly strained common cell gives the spacing, the binding and the dipole that joining makes, which is added to the offsets. The stack is relaxed in r²SCAN+rVV10 in VASP, with no dipole correction. Its binding and dipole are from single points in r²SCAN+rVV10 in our DFT code, with a dipole correction and without spin–orbit coupling. The common cell stands for a twisted or incommensurate stack, on which the spacing and binding depend. The sheets' mixing of states and screening of each other are left out, as are excitons, and an alloy is one ordered cell. The check against measurements used only VASP, with spin–orbit shifts from r²SCAN, so the steps in our DFT code are untested against measurement.", "check_against_measurements": {"summary": "No barrier for electrons was scored against a measurement in this family. Five between dichalcogenides of Mo, W or Pt were missed by 0.07 eV on average (Baranowski 2017, Li 2021, Catanzaro 2023, Zhao 2024, Zhang 2025). The one that was found for another sheet, from MoS₂ into BN, is converted from two measurements for holes that disagree (Xing 2020, Huberich 2026), and the calculation is 1.3 eV under their mean. The barrier for holes failed its check, mostly through doubtful measurements that it missed by up to 2.8 eV, as from WSe₂ into SnS₂ (Zribi 2019). It was 0.4 to 0.5 eV too small into BN from three dichalcogenides (Ulstrup 2019, Sushko 2020, Magorrian 2022), and 0.4 too large from MoSe₂ into PbI₂ (Xiao 2020). From WS₂ into GaS it is 0.97 eV, against 0.58 for stoichiometric GaS and 0.92 for a sulphur-poor film (Lu 2021). The least change below is a guess from those misses. No binding energy was checked.", "properties": {"barrier for electrons": {"bar": "unchecked", "least_change_taken_as_resolved": "0.6 eV"}}, "failed": {"barrier for holes": "an error in a change of 1.12 eV, against a bar of 0.35 and 1.07 for predicting no change, mostly through three doubtful measurements among nine"}}, "caution": "Some of these results are doubtful; see the notes after them.", "first": {"name": "BiITe", "formula": "BiTeI", "structure_type": "octahedra, like CdI₂", "edges_against_the_facing_vacuum_eV": {"r2SCAN": {"valence": -5.803, "conduction": -3.918}, "HSE06": {"valence": -5.993, "conduction": -3.869}, "HSE06_with_spin_orbit_shift": {"valence": -5.725, "conduction": -4.751}}, "edges_in_this_cell's_zone": ["0.24 Å⁻¹ from Γ", "0.07 Å⁻¹ from Γ"], "gap_eV": 0.974, "least_direct_gap_eV": 1.144, "vacuum_rise_from_far_to_facing_side_eV": -0.572, "before_relaxing": {"symbols": ["I", "Bi", "Te"], "cell": [[4.3043, 0.0, 0.0], [-2.15215, 3.727633, 0.0], [0.0, 0.0, 17.378938]], "positions": [[0.0, 2.485089, 7.0], [0.0, 0.0, 8.698362], [2.15215, 1.242544, 10.378938]]}, "relaxed": {"symbols": ["I", "Bi", "Te"], "cell": [[4.355657, 0.0, 0.0], [-2.177829, 3.77211, 0.0], [0.0, 0.0, 17.788384]], "positions": [[-0.0, 2.51474, 7.0], [-0.0, 0.0, 9.077752], [2.177829, 1.25737, 10.788384]]}}, "second": {"name": "Mo0.75W0.25Se2", "formula": "Mo3WSe8", "structure_type": "trigonal prisms, with the metals ordered in a 2×2 cell", "edges_against_the_facing_vacuum_eV": {"r2SCAN": {"valence": -5.492, "conduction": -3.923}, "HSE06": {"valence": -5.688, "conduction": -3.773}, "HSE06_with_spin_orbit_shift": {"valence": -5.556, "conduction": -3.78}}, "edges_in_this_cell's_zone": ["K", "K"], "gap_eV": 1.776, "least_direct_gap_eV": 1.776, "vacuum_rise_from_far_to_facing_side_eV": -0.0, "before_relaxing": {"symbols": ["Se", "Mo", "Se", "Se", "Mo", "Se", "Se", "Mo", "Se", "Se", "W", "Se"], "cell": [[6.7072, 0.0, 0.0], [-3.3536, 5.808606, 0.0], [0.0, 0.0, 17.349461]], "positions": [[-0.0, 1.936202, 7.0], [0.0, 0.0, 8.674731], [-0.0, 1.936202, 10.349461], [-1.6768, 4.840505, 7.0], [-1.6768, 2.904303, 8.674731], [-1.6768, 4.840505, 10.349461], [3.3536, 1.936202, 7.0], [3.3536, 0.0, 8.674731], [3.3536, 1.936202, 10.349461], [1.6768, 4.840505, 7.0], [1.6768, 2.904303, 8.674731], [1.6768, 4.840505, 10.349461]]}, "relaxed": {"symbols": ["Se", "Mo", "Se", "Se", "Mo", "Se", "Se", "Mo", "Se", "Se", "W", "Se"], "cell": [[6.615529, 0.0, 0.0], [-3.307764, 5.729216, 0.0], [0.0, 0.0, 17.323961]], "positions": [[0.001049, 1.910344, 7.00189], [-3.303195, 5.726578, 8.661981], [0.001049, 1.910344, 10.322072], [-1.653882, 4.774347, 7.0], [-1.653882, 2.869885, 8.661981], [-1.653882, 4.774347, 10.323961], [3.306716, 1.910344, 7.00189], [-0.00457, 5.726578, 8.661981], [3.306716, 1.910344, 10.322072], [1.653882, 4.773136, 7.00189], [1.653882, 2.864608, 8.661981], [1.653882, 4.773136, 10.322072]]}}, "alignment": "type II, with electrons in BiITe and holes in Mo₀.₇₅W₀.₂₅Se₂, 0.79 eV apart", "barriers_from_first_into_second_eV": {"electron": 0.982, "hole": -0.18}, "stack": {"principal_strains": [[0.0063, 0.0063], [-0.0062, -0.0062]], "spacing_A": 3.617, "rigid_binding_meV_per_A2": 14.06, "rise_of_second_sheet_by_the_dipole_eV": 0.011, "before_relaxing": {"symbols": ["I", "Bi", "Te", "I", "Bi", "Te", "I", "Bi", "Te", "I", "Bi", "Te", "I", "Bi", "Te", "I", "Bi", "Te", "I", "Bi", "Te", "I", "Bi", "Te", "I", "Bi", "Te", "Se", "Mo", "Se", "Se", "Mo", "Se", "Se", "Mo", "Se", "Se", "W", "Se", "Se", "Mo", "Se", "Se", "Mo", "Se", "Se", "Mo", "Se", "Se", "W", "Se", "Se", "Mo", "Se", "Se", "Mo", "Se", "Se", "Mo", "Se", "Se", "W", "Se", "Se", "Mo", "Se", "Se", "Mo", "Se", "Se", "Mo", "Se", "Se", "W", "Se"], "cell": [[13.14927, 0.0, 0.0], [-6.574636, 11.387603, 0.0], [0.0, 0.0, 24.541345]], "positions": [[0.0, 2.530578, 7.0], [0.0, 0.0, 9.077752], [2.191546, 1.265289, 10.788384], [-2.191545, 6.326446, 7.0], [-2.191545, 3.795868, 9.077752], [0.0, 5.061157, 10.788384], [-4.38309, 10.122314, 7.0], [-4.383091, 7.591735, 9.077752], [-2.191545, 8.857025, 10.788384], [4.38309, 2.530578, 7.0], [4.38309, 0.0, 9.077752], [6.574636, 1.265289, 10.788384], [2.191545, 6.326446, 7.0], [2.191545, 3.795868, 9.077752], [4.38309, 5.061157, 10.788384], [-0.0, 10.122314, 7.0], [-1e-06, 7.591735, 9.077752], [2.191545, 8.857025, 10.788384], [8.76618, 2.530578, 7.0], [8.76618, 0.0, 9.077752], [10.957726, 1.265289, 10.788384], [6.574635, 6.326446, 7.0], [6.574635, 3.795868, 9.077752], [8.76618, 5.061157, 10.788384], [4.38309, 10.122314, 7.0], [4.383089, 7.591735, 9.077752], [6.574635, 8.857025, 10.788384], [-1.333659, 4.913631, 17.539455], [3.592776, 5.86118, 15.879364], [-1.333659, 4.913631, 14.219273], [1.953659, 4.914835, 17.541345], [0.314541, 5.861179, 15.879364], [1.953659, 4.914835, 14.217384], [10.172994, 2.068536, 17.539455], [1.953659, 3.022145, 15.879364], [10.172994, 2.068536, 14.219273], [0.308958, 2.068536, 17.539455], [-1.333659, 3.016901, 15.879364], [0.308958, 2.068536, 14.219273], [5.240976, 4.913631, 17.539455], [10.167411, 5.86118, 15.879364], [5.240976, 4.913631, 14.219273], [8.528294, 4.914835, 17.541345], [6.889176, 5.861179, 15.879364], [8.528294, 4.914835, 14.217384], [3.598359, 2.068536, 17.539455], [8.528294, 3.022145, 15.879364], [3.598359, 2.068536, 14.219273], [6.883593, 2.068536, 17.539455], [5.240976, 3.016901, 15.879364], [6.883593, 2.068536, 14.219273], [-4.620977, 10.607433, 17.539455], [0.305458, 11.554981, 15.879364], [-4.620977, 10.607433, 14.219273], [-1.333659, 10.608636, 17.541345], [-2.972777, 11.554981, 15.879364], [-1.333659, 10.608636, 14.217384], [6.885677, 7.762337, 17.539455], [-1.333659, 8.715947, 15.879364], [6.885677, 7.762337, 14.219273], [-2.97836, 7.762338, 17.539455], [-4.620977, 8.710703, 15.879364], [-2.97836, 7.762338, 14.219273], [1.953658, 10.607433, 17.539455], [6.880093, 11.554981, 15.879364], [1.953658, 10.607433, 14.219273], [5.240976, 10.608636, 17.541345], [3.601858, 11.554981, 15.879364], [5.240976, 10.608636, 14.217384], [0.311042, 7.762337, 17.539455], [5.240976, 8.715947, 15.879364], [0.311042, 7.762337, 14.219273], [3.596275, 7.762338, 17.539455], [1.953658, 8.710703, 15.879364], [3.596275, 7.762338, 14.219273]]}, "relaxed": {"symbols": ["I", "Bi", "Te", "I", "Bi", "Te", "I", "Bi", "Te", "I", "Bi", "Te", "I", "Bi", "Te", "I", "Bi", "Te", "I", "Bi", "Te", "I", "Bi", "Te", "I", "Bi", "Te", "Se", "Mo", "Se", "Se", "Mo", "Se", "Se", "Mo", "Se", "Se", "W", "Se", "Se", "Mo", "Se", "Se", "Mo", "Se", "Se", "Mo", "Se", "Se", "W", "Se", "Se", "Mo", "Se", "Se", "Mo", "Se", "Se", "Mo", "Se", "Se", "W", "Se", "Se", "Mo", "Se", "Se", "Mo", "Se", "Se", "Mo", "Se", "Se", "W", "Se"], "cell": [[13.14927, 0.0, 0.0], [-6.574636, 11.387603, 0.0], [0.0, 0.0, 24.741085]], "positions": [[-0.001576, 2.532374, 7.000079], [0.000951, 0.000534, 9.06665], [2.189797, 1.264348, 10.773483], [-2.191921, 6.326271, 7.003532], [-2.186344, 3.795754, 9.06405], [0.006561, 5.062681, 10.770613], [-4.382384, 10.120191, 7.0], [8.768517, 7.596511, 9.064061], [-2.187187, 8.861979, 10.770753], [4.385575, 2.532084, 7.002169], [4.382719, -0.001938, 9.066414], [6.570633, 1.255003, 10.761889], [2.191604, 6.327531, 7.003008], [2.18966, 3.796794, 9.066495], [4.372113, 5.063128, 10.762052], [0.000933, 10.121944, 7.002993], [0.00232, 7.593157, 9.069182], [2.189963, 8.856027, 10.774545], [8.765316, 2.531678, 7.004667], [8.765784, -0.005094, 9.06651], [10.963565, 1.258858, 10.767028], [6.575094, 6.325225, 7.004634], [6.571461, 3.79422, 9.062441], [8.770764, 5.064075, 10.751402], [4.381542, 10.121526, 7.002272], [4.378437, 7.59402, 9.066563], [6.571946, 8.86523, 10.767356], [-1.327772, 4.914077, 17.72095], [3.593869, 5.860782, 16.049905], [-1.343568, 4.91229, 14.386391], [1.952334, 4.9156, 17.715567], [0.314538, 5.860631, 16.043097], [1.957847, 4.914226, 14.37228], [10.176832, 2.063208, 17.72626], [1.953447, 3.022524, 16.045544], [10.162733, 2.076599, 14.394209], [0.311507, 2.066624, 17.714506], [-1.334593, 3.016412, 16.05351], [0.30493, 2.072415, 14.375927], [5.234392, 4.914926, 17.729926], [-2.982122, 5.860685, 16.064623], [5.253085, 4.911689, 14.399636], [8.531056, 4.917134, 17.741085], [6.889478, 5.860337, 16.07367], [8.524357, 4.912321, 14.411302], [3.591961, 2.065149, 17.718856], [8.527954, 3.023183, 16.074179], [3.605134, 2.072838, 14.382499], [6.88119, 2.062573, 17.73011], [5.240911, 3.016779, 16.063341], [6.888905, 2.079926, 14.400436], [-4.621464, 10.610377, 17.713939], [6.880254, 0.168298, 16.050135], [-4.619727, 10.601862, 14.37631], [-1.334029, 10.607584, 17.715711], [3.602006, 0.167402, 16.045437], [-1.332156, 10.612627, 14.372438], [6.882774, 7.76854, 17.726197], [-1.334419, 8.716399, 16.043254], [6.886802, 7.748774, 14.394041], [-2.975064, 7.76703, 17.721005], [-4.621703, 8.70927, 16.053332], [-2.984181, 7.752789, 14.386777], [1.954343, 10.604059, 17.712249], [0.305782, 0.16759, 16.042899], [1.953675, 10.61359, 14.375113], [5.242675, 10.609832, 17.716143], [10.176913, 0.167674, 16.048461], [5.240582, 10.608608, 14.372471], [0.311245, 7.762776, 17.708812], [5.241285, 8.71631, 16.048456], [0.307773, 7.760548, 14.368973], [3.593802, 7.764218, 17.712596], [1.953896, 8.710296, 16.038695], [3.602998, 7.758492, 14.374883]]}}, "notes_on_the_results": {"warnings": ["One barrier is too near zero for this method to settle the type of alignment."]}, "run_times": ["HSE06 bands of a free sheet in our DFT code, on 12×12 k-points (3 atoms): 35 s on 16 vCPUs (Intel Xeon).", "HSE06 bands of a free sheet with spin–orbit coupling in our DFT code, on 12×12 k-points (3 atoms): 598 s on 16 vCPUs (Intel Xeon).", "r²SCAN bands of a free sheet with spin–orbit coupling in our DFT code, on 24×24 k-points (3 atoms): 79 s on 16 vCPUs (Intel Xeon).", "single point in r²SCAN+rVV10, in our DFT code, 2 runs (48 to 75 atoms): 27 to 42 s each on 16 vCPUs (AMD EPYC).", "single point in r²SCAN+rVV10, in our DFT code (27 atoms): 25 s on 8 vCPUs (AMD EPYC)."]}